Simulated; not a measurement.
{"formula": "SrPd5Si2", "space_group": "Immm", "property": "electric field gradients and quadrupole couplings", "method": {"name": "r²SCAN", "program": "our DFT code", "known_error": "In our tests on 74 crystals, 83 quadrupole couplings of various elements lay typically 10% from the measured ones, and within 25% four times in five, though small ones can be far off."}, "notes": ["The gradients are for atoms at rest. Vzz is the tensor's principal value of largest size. A coupling is the size of eQVzz/h, for the isotope's tabulated quadrupole moment Q (Stone, IAEA, INDC(NDS)-0833, 2021). A site's number counts its element's sites in the structure's order."], "caution": "Some of these results are doubtful; see the notes after them.", "values": {"sites": {"Sr": {"Vzz_1e21_V_per_m2": -0.93, "asymmetry": 0.35, "isotope": "87Sr", "quadrupole_coupling_size_MHz": 6.87, "highest_NQR_line_MHz": 1.13}, "Pd1": {"Vzz_1e21_V_per_m2": 3.8, "asymmetry": 0.72, "Vzz_axis": "along b", "isotope": "105Pd", "quadrupole_coupling_size_MHz": 60.6, "highest_NQR_line_MHz": 16.8}, "Pd2": {"Vzz_1e21_V_per_m2": -4.74, "asymmetry": 0.53, "Vzz_axis": "at 18° to its shortest bond (to Si)", "isotope": "105Pd", "quadrupole_coupling_size_MHz": 75.7, "highest_NQR_line_MHz": 21.7}, "Si": {"Vzz_1e21_V_per_m2": 2.99, "asymmetry": 0.35}}}, "structure": {"cell": {"a": 3.917, "b": 6.99, "c": 10.057}, "sites": [["Sr", "2a", 0, 0, 0], ["Pd", "2d", 0.5, 0, 0.5], ["Pd", "8l", 0, 0.1957, 0.3436], ["Si", "4j", 0.5, 0, 0.2646]], "relaxed_in": "r²SCAN", "starting_structure": "a calculated one from the Alexandria database"}, "ground_state": {"method": "r²SCAN", "program": "our DFT code", "energy_above_hull_meV_per_atom": 2, "magnetic_order": "none"}, "notes_on_the_results": {"notes": ["By Löwdin's projections, Pd1's d orbitals hold 9.32 electrons, and dxy + dx²−y² − (dxz + dyz)/2 − dz² is −0.13, with z along the axis of Vzz; Pd2's d orbitals hold 9.31 electrons, and dxy + dx²−y² − (dxz + dyz)/2 − dz² is +0.06, with z along the axis of Vzz. These counts move charge from anions to cations, so they compare only between sites with like neighbours, and to about 0.03 electron. A positive imbalance makes Vzz more positive, but uneven p orbitals, which aren't counted, often outweigh it.", "The gradient at Pd1 and Pd2 is what is left of large parts that cancel. In our repeats of gradients over 0.3 × 10²¹ V/m² that passed our other checks, our DFT code's and VASP's sizes differed by over a quarter at 3 of 36 sites of Pd and 12 of 55 of Pt.", "At Sr and Si, a coarser mesh of k-points may change the gradient by up to a quarter, or by 0.04 × 10²¹ V/m² where it is small."]}, "run_times": {"this_property": ["Our DFT code, r²SCAN single point with electric field gradients, 2 runs (8 atoms): 11 s (1,536 k-points) and 21 s (3,072 k-points) on 16 vCPUs (AMD EPYC).", "Our DFT code, r²SCAN single point (8 atoms, 640 k-points): 23 s on 4 vCPUs (AMD EPYC).", "Together these used 10 vCPU-minutes."]}}